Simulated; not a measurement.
{"film": "amorphous In–Zn oxide (In:Zn = 1:3)", "defect": "an oxygen vacancy", "method": "Plane-wave PAW DFT in VASP 6.6.1, with the potentials In_d, Ga_d_GW, Zn, O and H, at 450 eV, in a periodic amorphous cell of about 72 metal atoms, made self-consistent at the one k-point (¼, ¼, ¼). Each run begins with a rough one in PBEsol, which in a charged cell gives a BRMIX warning, as it starts from neutral atoms. Every run is a single point at a structure that r²SCAN relaxed in our DFT code, in a cell that a learned potential had quenched. A defect's structure is a minimum from a search about one site. It needn't be the lowest there, nor its charge the stable one. The cell has one defect for about 100 O, and a uniform background cancels any charge. Its O are matched to the perfect film's by the least movement, which also names any vacant site, and a distance from the defect is from the nearest of that site and its H. r²SCAN and LAK are meta-GGAs, and HSE06 is a screened hybrid. A shift is a core electron's binding energy, as XPS sees it, less its element's mean in the perfect cell. An initial-state shift has no hole, and is that of the depth of r²SCAN's 1s level, for the metals too. A shift with the hole comes from the cost in total energy of taking an electron from one atom's O 1s, In 3d, Ga 2p or Zn 2p shell and out of the cell, while the valence electrons relax, without spin, and the atoms and the other core electrons are held. That cost less the 1s level's depth is set against its mean over eight O, or two atoms of that metal, drawn at random from the perfect cell, and the difference is added to the initial-state shift. A defect's cell is aligned with the perfect one on the levels of the half of the atoms that lie furthest from the defect. The atoms described are any hydroxyl's O, the nearest metal to any H on metal and, where electrons are trapped, the nearby metal or pair of metals whose spheres gain most s electrons in r²SCAN. Beside an H, those must also match the metals that hold the electrons in our DFT code. If that leaves no O or no metal, the most changed one is added, which is that within 4 Å whose 1s level the defect moves most, up or down. In, Ga and Zn count as bonded to O within 2.65, 2.35 and 2.5 Å, and to H within 2.45, 2.2 and 2.25, and H to O within 1.3.", "film's_making": "The film is modelled by 7 cubic, periodic and stoichiometric cells of 153 atoms, with no surface and no hydrogen of their own. A learned potential cooled each from a melt, at 30 K/ps from 1,900 to 700 K, at no pressure. Most compositions were cooled more slowly, but those like this one then tend to crystallise. 3 more of this film's cells were dropped for beginning to crystallise. r²SCAN relaxed the cells to zero pressure, though a cube keeps a shear stress of about 1 GPa, and aged them: it put a vacancy (neutral, and +2) or a proton at each O, or a hydride beside each metal atom, relaxed, undid that and relaxed again, and kept any form that was over 0.04 eV lower with no O–O or metal–metal bond. A wider search can still find lower ones. A sputtered or ALD film isn't made so, and its structure may differ.", "known_errors": "An initial-state shift can have the wrong sign beside a defect: in our first 450 or so defects, r²SCAN's hole added 0.4 to 1.0 eV at a hydroxyl, and took 0.3 to 1.0 eV from a metal with trapped electrons, 0.2 ± 0.1 from a hydride's metal and 0.1 ± 0.2 from an O beside a vacancy. Beside a charged defect that was alone, with no free carriers, the shifts would be roughly 0.2 eV higher for each positive charge and lower for each negative one, which can be 100% of them, and that isn't added. The few drawn atoms leave the zero of the shifts with a hole unsure by about 0.04 eV, or 8% of a shift of 0.5 eV. In five defects' cells, a cutoff of 600 eV or four k-points moved r²SCAN's shifts by at most 0.01 eV, or 2% of their mean size. Between gases, such shifts were within about 5% of those of PySCF with all electrons, though each metal had only two or three gases. No larger cell was tried, and no second code has repeated a film.", "lab_check": "Against hydroxyls' measured O 1s shifts in eight crystalline hydroxides and oxyhydroxides, r²SCAN's were 14% (0.16 eV) off on average, mostly too small, which passes our bar of 25%. LAK's and HSE06's were 12% off. In amorphous InGaZnO₄, ZnGa₂O₄ and ZnAl₂O₄, seven separations of O 1s from a metal's line, less the same in that metal's own oxide, were 92% (0.23 eV) off in r²SCAN, which misses that bar, though the sources themselves scatter by 0.1 to 0.3 eV. The shifts of metal–metal bonds in GaSe and InSe had the right sign and were 33% too small, but are too few for a test. No shift at a vacancy or a hydride was checked.", "series": "XPS shifts: oxygen vacancies in amorphous In–Zn oxide (In:Zn = 1:3)", "cell": {"name": "cell 4, site 100", "atoms_with_no_defect": "In18 Zn54 O81", "side_Å": 12.36, "film's_density_g/cm³": 6.03}, "charge": "+2", "metals_about_the_vacant_site_in_the_perfect_film": "InZn3", "atoms_within_4_Å_of_the_defect_or_described_below,_by_their_numbers_in_this_cell,_xyz_in_Å": "the vacant site: 0.00 0.00 0.00; O 84: -1.16 1.43 0.44; Zn 18: 0.84 1.72 0.51; Zn 49: -2.12 -0.22 0.89; O 96: 1.56 -1.03 -1.57; In 10: 0.45 0.49 -2.47; Zn 63: 0.95 -2.48 -0.56; O 120: 1.71 1.80 -1.25; O 144: 0.78 1.47 2.54; O 91: -2.90 -0.58 -0.95; O 132: -0.26 -1.56 2.68; O 108: -1.18 1.86 -2.41; Zn 36: -1.21 2.03 2.35; Zn 68: 3.19 0.26 -1.10; O 131: -0.72 -3.24 -0.90; Zn 64: -2.35 0.15 -2.73; In 13: -2.40 2.64 -0.87; Zn 52: 0.61 -0.18 3.62; O 110: -0.77 -1.00 -3.46; O 76: -2.77 -1.99 1.43; O 134: 3.54 1.19 0.82; Zn 26: 1.49 -2.47 2.55; O 113: -2.66 0.81 2.70; O 89: 2.06 -3.23 0.77; In 17: -2.76 -2.72 -0.61; O 123: 1.21 3.65 0.93; Zn 37: 2.82 0.99 2.64", "about_this_form": ["A wider search in r²SCAN has since found a lower form at this site and charge."], "atoms": [{"line": "O 1s of atom 96", "is": "the most changed O within 4 Å", "neighbours_(and_how_many_O_each_metal_has)": "Zn at 1.87 Å (3 O), Zn at 2.06 Å (5 O), In at 2.09 Å (5 O), Zn at 2.13 Å (5 O)", "from_the_defect_Å": 2.45, "in_the_perfect_film": "Zn at 1.99 Å (5 O), Zn at 2.04 Å (4 O), Zn at 2.08 Å (4 O), In at 2.19 Å (6 O)", "moved_from_there_Å": 0.4, "initial-state_shift_in_r²SCAN_eV": 0.18, "of_which_the_change_from_the_perfect_film_eV": 0.71, "shift_with_the_hole_eV": {"r²SCAN": 0.17, "LAK": 0.16, "HSE06": 0.17}}, {"line": "Zn 2p of atom 63", "is": "the most changed metal within 4 Å", "neighbours": "O at 1.87, 1.87 and 1.89 Å; nearest metal Zn at 3.10 Å", "from_the_defect_Å": 2.71, "in_the_perfect_film": "O at 1.94, 1.98, 1.99 and 2.08 Å; nearest metal Zn at 2.69 Å", "moved_from_there_Å": 0.89, "initial-state_shift_in_r²SCAN_eV": 0.38, "of_which_the_change_from_the_perfect_film_eV": 0.53, "shift_with_the_hole_eV": {"r²SCAN": 0.28, "LAK": 0.23, "HSE06": 0.33}}], "other_atoms_within_4_Å": {"columns": "the atom (and its neighbours), its distance from the defect in Å, its initial-state shift in r²SCAN, and the change in that from the perfect film, in eV", "rows": ["O 84 (InZn3) 1.89 0.31 0.11", "Zn 18 (4 O, was 5 O) 1.98 0.39 0.17", "Zn 49 (4 O) 2.31 0.53 0.40", "In 10 (5 O, was 6 O) 2.56 0.36 0.02", "O 120 (In2Zn2, was In3Zn2) 2.78 0.12 -0.03", "O 144 (InZn4) 3.04 0.36 0.02", "O 91 (In2Zn2) 3.10 -0.06 0.07", "O 132 (InZn2) 3.11 -0.28 0.22", "O 108 (In2Zn2) 3.26 0.08 0.00", "Zn 36 (4 O) 3.34 0.46 0.04", "Zn 68 (5 O, was 4 O) 3.38 -0.36 -0.13", "O 131 (In2Zn2) 3.44 0.10 0.12", "Zn 64 (5 O, was 4 O) 3.61 -0.21 -0.07", "In 13 (5 O) 3.67 0.15 0.09", "Zn 52 (4 O) 3.68 -0.01 -0.10", "O 110 (In3Zn) 3.68 0.25 -0.05", "O 76 (In3Zn) 3.70 0.14 0.12", "O 134 (InZn3) 3.83 0.13 -0.05", "Zn 26 (4 O) 3.85 -0.12 0.03", "O 113 (Zn4, was InZn3) 3.88 0.59 0.43", "O 89 (InZn3) 3.91 0.43 0.40", "In 17 (6 O) 3.92 -0.24 -0.06", "O 123 (In2Zn2) 3.95 0.10 -0.03", "Zn 37 (4 O) 3.99 0.12 -0.32"]}, "initial-state_shifts_in_r²SCAN_of_the_cell's_80_O": {"mean_change_from_the_perfect_film_of_the_14_within_4_Å_eV": 0.15, "greatest_eV": {"here": 0.77, "at_the_same_sites_in_the_perfect_film": 0.7}, "number_over_+0.8_eV": {"here": 0, "at_the_same_sites_in_the_perfect_film": 0}}, "rough_addition_to_the_shifts_beside_the_defect_if_it_were_alone,_with_no_background_or_free_carriers,_as_a_point_charge_in_the_film's_calculated_static_permittivity_eV": 0.41, "mean_seconds_for_one_hole_on_16_vCPUs,_with_the_last_two_starting_from_r²SCAN's_orbitals": {"the start in PBEsol": 170, "r²SCAN": 284, "LAK": 420, "HSE06": 1882}, "run_times": ["r²SCAN ground state, with core levels and field gradients, in VASP, 2 runs (152 to 153 atoms): 417 to 585 s each on 16 vCPUs (AMD EPYC).", "single points with a core hole in r²SCAN, then LAK, then HSE06, in VASP, 2 runs (152 atoms): 1,805 to 3,709 s each on 16 vCPUs (AMD EPYC, Intel Xeon).", "LAK ground state, with core levels and field gradients, in VASP (152 atoms): 445 s on 16 vCPUs (AMD EPYC).", "HSE06 ground state, with core levels and field gradients, in VASP (152 atoms): 2,291 s on 16 vCPUs (AMD EPYC)."]}